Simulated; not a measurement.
{"material": "amorphous SiO₂/largely crystalline HfO₂ with an oxide layer of 50% Ca and 50% Na", "family": "dipole layers between amorphous silica and largely crystalline hafnia", "design": {"dopant": "Na", "codopant": "Ca", "share": 50}, "added_cations_1e14_per_cm2": {"Ca": 3.63, "Na": 3.63}, "method": "Learned potentials made this structure. NEP89 quenched the two films, and PET-MAD relaxed them, and then, with every mass set to 25 u, melted the middle of the stack at 5000 K, held it at 3200 K for 4.5 ps, cooled it to 1400 K in 9 ps and then to 100 K, and relaxed it. r²SCAN at 500 eV (PAW, Γ point, dipole correction) then relaxed it for up to 12 steps, towards 0.12 eV/Å. Atoms tagged 0 stayed where the potentials put them, and those tagged 2 moved as one body. The undoped stacks' and crystalline oxides' values were calculated beforehand in the DFT code, with the same PAW files. A threshold shift is the vacuum step of a blank, which is the same stack with a layer of HfO₂, less this stack's.", "check_against_measurements": "This method missed its check: for six elements, differences between mean shifts were 0.32 V off, where 0.25 was allowed and predicting no change gives 0.44. That supports a large change's direction, and not its size. The other quantities are unchecked. No measured shift was compared for Ca. No measured shift was compared for Na.", "limits": "There is no silicon channel, gate metal or fixed charge, and the layer was put at the interface by hand. The potentials have no explicit long-range electrostatics. PET-MAD's energies favour large dipoles more than r²SCAN's do, so it probably exaggerates differences between layers. The slab's free faces can set its gap. The melt's height is fixed by an assumed volume for each oxide, which the added thickness mostly repeats.", "note": "This is one small glass. Its step scatters from glass to glass by 0.6 to 1.2 V, depending on the layer, so only the mean of many is a prediction. A state's shares are as the DFT code divides it among the atoms, and another division would give other shares.", "zero_of_the_shifts": "The blank only adds HfO₂ to HfO₂, which should shift nothing, yet its vacuum step lies 0.26 ± 0.05 V from that of the stack with no layer, for an unknown cause. So the zero of these shifts is unsure by about that much, and those from the blank were mostly more negative than the measured ones.", "threshold_shift_of_all_cells_V": {"mean": -1.185, "standard_error": 0.087, "cells": 128, "mean_from_the_stack_with_no_layer": -0.92}, "r2SCAN": {"vacuum_step_hafnia_less_silica_eV": 0.461, "slab_gap_eV": 3.476, "highest_filled_state_shares": {"Si": 0.0, "O": 0.92, "Hf": 0.05, "Ca": 0.02, "Na": 0.01}, "lowest_empty_state_shares": {"Si": 0.23, "O": 0.69, "Hf": 0.0, "Ca": 0.0, "Na": 0.08}, "threshold_shift_V": -1.879, "largest_force_left_eV_per_angstrom": 0.109, "dopants": {"Ca": {"effective_coordination_number": 5.03, "oxygen_bond_angstrom": 2.347, "share_of_its_oxygens_on_Si": 0.47, "share_of_its_oxygens_on_Hf": 0.63}, "Na": {"effective_coordination_number": 4.03, "oxygen_bond_angstrom": 2.407, "share_of_its_oxygens_on_Si": 0.89, "share_of_its_oxygens_on_Hf": 0.16}}, "Si_O_Si_bridges": 43, "oxygens_on_one_Si": 10, "O_O_bonds": 0}, "structure_from_the_learned_potentials": {"cell_angstrom": [10.5, 10.5, 28.0], "elements": "Si O O Si Si Si Si O O Si Si O Si O O O O O O Si O O Si O O O O Si O Si O Si O O O O O O Si O O O Si O Si O Si Si O Si O Si Si O O Si O O O O O O O Si O Si O O O O O O O O O Hf Hf Hf O O O Hf O Hf O Hf O Hf Hf Hf O O O Hf O O Hf Hf O O Hf Hf O O O Hf O O Hf O O Hf O O O O O Hf Hf O O Hf O O Hf O O Hf Hf O O O O O O O O O O O Hf O O O O O Ca Na O Na Ca Ca Na O O Na O Ca", "tags": "00011000001101010111011001100101111101110100111110001101111001001010101012121222221222212211211211212121112211121121212211221222211121121121112211111111111111", "positions_angstrom": [[0.76, 0.581, 5.779], [4.452, 4.374, 7.945], [8.65, 3.185, 6.668], [3.948, 3.369, 12.002], [9.768, 4.437, 10.486], [4.683, 7.5, 6.479], [5.706, 1.906, 5.872], [0.191, 9.733, 6.486], [2.17, 0.05, 5.127], [8.631, 1.666, 6.079], [6.144, 7.116, 10.426], [4.602, 6.866, 10.12], [9.533, 9.768, 7.628], [7.778, 2.026, 13.265], [4.379, 6.017, 5.866], [0.638, 3.968, 11.008], [1.183, 1.844, 6.705], [1.528, 0.577, 10.388], [9.298, 6.027, 10.967], [6.18, 1.777, 13.08], [5.341, 3.475, 5.607], [5.8, 10.343, 9.318], [8.05, 5.453, 11.878], [3.704, 10.429, 7.382], [3.813, 7.754, 7.835], [3.967, 10.078, 11.041], [1.477, 6.603, 12.139], [9.352, 4.511, 7.272], [2.787, 3.875, 5.968], [9.327, 1.565, 12.97], [4.206, 8.718, 5.488], [7.224, 6.598, 14.637], [10.063, 9.873, 9.172], [8.025, 7.964, 15.142], [8.137, 5.815, 13.433], [6.195, 0.492, 12.02], [7.197, 1.58, 5.329], [6.292, 8.559, 11.116], [3.188, 4.36, 9.06], [6.576, 5.894, 11.376], [8.646, 0.603, 7.322], [3.853, 4.045, 10.492], [1.56, 3.396, 6.916], [2.054, 3.38, 8.461], [3.277, 7.223, 9.281], [10.272, 2.718, 13.48], [1.766, 8.109, 11.807], [3.054, 0.884, 10.728], [2.284, 8.152, 10.134], [7.62, 7.162, 7.627], [9.89, 1.242, 5.086], [4.726, 0.668, 8.412], [5.582, 10.003, 10.933], [5.549, 2.992, 12.102], [8.622, 8.436, 7.624], [0.087, 10.392, 10.655], [7.106, 6.92, 9.127], [3.816, 1.532, 9.428], [3.376, 4.177, 13.227], [9.582, 4.357, 8.868], [0.354, 4.46, 6.637], [0.352, 9.043, 11.531], [4.675, 0.869, 5.152], [4.265, 4.461, 6.321], [9.6, 0.921, 11.43], [3.661, 10.243, 5.757], [2.494, 5.829, 9.009], [8.454, 5.859, 7.043], [2.618, 8.85, 12.912], [5.608, 1.663, 7.489], [8.336, 3.926, 11.266], [6.298, 7.531, 6.74], [2.516, 1.528, 19.027], [6.648, 1.476, 22.912], [0.378, 8.752, 15.439], [5.21, 1.475, 21.386], [6.274, 1.454, 17.398], [10.466, 4.971, 21.382], [6.323, 10.224, 21.099], [9.093, 4.97, 22.85], [3.797, 6.731, 20.906], [10.46, 1.475, 21.383], [10.288, 3.222, 17.226], [5.208, 8.477, 21.392], [3.795, 10.228, 20.903], [7.796, 10.224, 22.484], [9.055, 3.215, 20.898], [3.843, 6.605, 18.738], [7.798, 6.723, 22.484], [7.799, 3.22, 22.482], [4.957, 3.196, 17.125], [5.161, 6.5, 17.249], [3.837, 8.48, 22.864], [1.116, 4.965, 17.295], [7.812, 8.381, 18.382], [9.048, 6.725, 20.899], [3.759, 10.35, 18.775], [8.765, 10.172, 18.768], [1.396, 8.476, 22.911], [10.195, 4.913, 19.272], [2.546, 6.725, 22.488], [8.94, 3.192, 18.722], [6.332, 3.224, 21.091], [10.176, 1.476, 19.225], [1.826, 1.2, 15.675], [3.623, 3.25, 18.782], [1.082, 3.223, 21.091], [6.654, 4.971, 22.912], [1.138, 1.48, 17.488], [7.633, 1.317, 18.914], [4.603, 8.492, 19.221], [2.548, 3.223, 22.485], [7.542, 3.09, 17.142], [2.304, 3.2, 17.245], [1.075, 6.725, 21.098], [4.894, 10.451, 17.145], [1.073, 10.226, 21.097], [8.946, 6.713, 18.812], [2.544, 10.226, 22.488], [9.089, 8.475, 22.854], [7.523, 10.491, 16.56], [9.041, 9.626, 15.46], [3.839, 1.476, 22.86], [3.804, 3.222, 20.902], [6.277, 4.805, 17.385], [6.324, 6.726, 21.1], [1.402, 4.972, 22.911], [10.46, 8.476, 21.384], [5.215, 4.972, 21.387], [10.175, 6.611, 17.264], [9.556, 0.217, 13.912], [10.282, 8.48, 19.223], [9.045, 10.226, 20.897], [5.052, 4.876, 19.251], [5.05, 1.534, 19.206], [6.649, 8.474, 22.914], [2.059, 9.9, 17.846], [5.373, 1.737, 14.439], [1.396, 1.478, 22.912], [7.72, 5.104, 18.734], [0.841, 8.396, 17.348], [2.536, 5.003, 18.882], [3.842, 4.974, 22.856], [9.089, 1.47, 22.857], [10.025, 10.309, 17.204], [5.754, 7.092, 14.374], [3.365, 2.855, 15.241], [6.314, 3.552, 10.021], [2.318, 7.093, 17.503], [8.845, 3.623, 15.231], [1.08, 4.636, 13.174], [6.041, 8.528, 16.616], [0.043, 7.379, 9.793], [3.132, 1.932, 11.947], [7.346, 5.483, 15.822], [3.59, 6.726, 13.834], [1.525, 4.997, 15.432], [1.444, 10.282, 14.088]]}, "structure_after_r2SCAN": {"cell_angstrom": [10.5, 10.5, 28.0], "elements": "Si O O Si Si Si Si O O Si Si O Si O O O O O O Si O O Si O O O O Si O Si O Si O O O O O O Si O O O Si O Si O Si Si O Si O Si Si O O Si O O O O O O O Si O Si O O O O O O O O O Hf Hf Hf O O O Hf O Hf O Hf O Hf Hf Hf O O O Hf O O Hf Hf O O Hf Hf O O O Hf O O Hf O O Hf O O O O O Hf Hf O O Hf O O Hf O O Hf Hf O O O O O O O O O O O Hf O O O O O Ca Na O Na Ca Ca Na O O Na O Ca", "tags": "00011000001101010111011001100101111101110100111110001101111001001010101012121222221222212211211211212121112211121121212211221222211121121121112211111111111111", "positions_angstrom": [[0.76, 0.581, 5.779], [4.452, 4.374, 7.945], [8.65, 3.185, 6.668], [4.063, 3.349, 11.97], [9.805, 4.327, 10.475], [4.683, 7.5, 6.479], [5.706, 1.906, 5.872], [0.191, 9.733, 6.486], [2.17, 0.05, 5.127], [8.631, 1.666, 6.079], [6.179, 7.036, 10.428], [4.653, 6.755, 10.07], [9.533, 9.768, 7.628], [7.873, 1.924, 13.238], [4.379, 6.017, 5.866], [0.676, 3.82, 10.951], [1.183, 1.844, 6.705], [1.59, 0.531, 10.4], [9.333, 5.9, 10.977], [6.282, 1.698, 12.963], [5.341, 3.475, 5.607], [5.762, 10.251, 9.261], [8.079, 5.289, 11.842], [3.704, 10.429, 7.382], [3.813, 7.754, 7.835], [4.019, 10.088, 11.107], [1.439, 6.45, 11.928], [9.352, 4.511, 7.272], [2.787, 3.875, 5.968], [9.41, 1.408, 12.957], [4.206, 8.718, 5.488], [7.37, 6.296, 14.625], [10.122, 9.83, 9.153], [8.181, 7.659, 15.086], [8.237, 5.532, 13.4], [6.365, 0.458, 11.858], [7.197, 1.58, 5.329], [6.288, 8.488, 11.1], [3.195, 4.344, 9.065], [6.624, 5.81, 11.361], [8.646, 0.603, 7.322], [3.906, 4.024, 10.464], [1.56, 3.396, 6.916], [2.054, 3.38, 8.461], [3.328, 7.177, 9.268], [10.39, 2.544, 13.428], [1.859, 7.951, 11.759], [3.101, 0.878, 10.752], [2.382, 8.139, 10.118], [7.62, 7.162, 7.627], [9.89, 1.242, 5.086], [4.726, 0.668, 8.412], [5.62, 9.948, 10.891], [5.656, 2.932, 11.991], [8.622, 8.436, 7.624], [0.164, 10.304, 10.647], [7.14, 6.882, 9.125], [3.846, 1.526, 9.443], [3.523, 4.188, 13.179], [9.582, 4.357, 8.868], [0.354, 4.46, 6.637], [0.483, 8.973, 11.538], [4.675, 0.869, 5.152], [4.265, 4.461, 6.321], [9.638, 0.79, 11.406], [3.661, 10.243, 5.757], [2.5, 5.812, 8.992], [8.454, 5.859, 7.043], [2.78, 8.546, 12.89], [5.608, 1.663, 7.489], [8.354, 3.787, 11.18], [6.298, 7.531, 6.74], [2.725, 1.094, 18.893], [6.883, 1.05, 22.77], [0.507, 8.41, 15.268], [5.445, 1.048, 21.244], [6.455, 1.073, 17.339], [10.701, 4.544, 21.24], [6.558, 9.797, 20.958], [9.328, 4.543, 22.708], [4.032, 6.304, 20.765], [10.695, 1.048, 21.242], [10.456, 2.806, 17.107], [5.443, 8.05, 21.25], [4.03, 9.802, 20.762], [8.031, 9.797, 22.342], [9.29, 2.788, 20.757], [4.02, 6.191, 18.609], [8.033, 6.296, 22.343], [8.034, 2.793, 22.34], [5.13, 2.793, 17.014], [5.295, 6.057, 17.105], [4.072, 8.054, 22.722], [1.3, 4.583, 17.243], [7.999, 7.971, 18.32], [9.283, 6.298, 20.758], [3.946, 9.925, 18.629], [8.96, 9.785, 18.657], [1.631, 8.049, 22.77], [10.423, 4.512, 19.118], [2.781, 6.298, 22.347], [9.128, 2.782, 18.598], [6.566, 2.797, 20.949], [10.393, 1.042, 19.087], [1.983, 0.881, 15.543], [3.818, 2.832, 18.667], [1.317, 2.796, 20.949], [6.889, 4.544, 22.77], [1.327, 1.074, 17.376], [7.851, 0.952, 18.836], [4.82, 8.073, 19.033], [2.782, 2.796, 22.344], [7.714, 2.693, 17.019], [2.461, 2.812, 17.173], [1.31, 6.298, 20.956], [5.079, 10.08, 17.008], [1.308, 9.799, 20.956], [9.142, 6.306, 18.683], [2.778, 9.799, 22.346], [9.324, 8.048, 22.713], [7.723, 10.099, 16.56], [9.19, 9.321, 15.359], [4.074, 1.049, 22.719], [4.039, 2.795, 20.761], [6.454, 4.395, 17.3], [6.558, 6.299, 20.959], [1.637, 4.546, 22.77], [10.695, 8.049, 21.242], [5.45, 4.546, 21.246], [10.337, 6.213, 17.105], [9.617, 0.042, 13.876], [10.498, 8.062, 19.065], [9.28, 9.799, 20.756], [5.263, 4.464, 19.116], [5.258, 1.11, 19.085], [6.884, 8.047, 22.773], [2.27, 9.475, 17.652], [5.387, 1.584, 14.248], [1.631, 1.052, 22.771], [7.931, 4.685, 18.624], [1.004, 7.996, 17.184], [2.741, 4.589, 18.8], [4.077, 4.547, 22.715], [9.324, 1.043, 22.715], [10.221, 9.906, 17.083], [5.904, 6.784, 14.352], [3.423, 2.645, 15.134], [6.361, 3.504, 9.901], [2.456, 6.662, 17.404], [9.068, 3.387, 15.214], [1.173, 4.493, 13.118], [6.222, 8.133, 16.647], [0.16, 7.195, 9.837], [3.179, 1.951, 11.942], [7.546, 5.178, 15.792], [3.775, 6.485, 13.853], [1.684, 4.587, 15.353], [1.549, 9.994, 13.996]]}, "run_times": ["melt and quench of 2 cells with the learned potential PET-MAD, 64 runs (158 atoms): 2,185 to 5,118 s each on 4 vCPUs (AMD EPYC, Intel Xeon).", "r²SCAN relaxation, 128 runs (158 atoms): 114 to 1,376 s each on 16 vCPUs (AMD EPYC, Intel Xeon).", "HSE06 single point, 4 runs (158 atoms): 381 to 628 s each on 16 vCPUs (AMD EPYC)."]}